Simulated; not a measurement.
{"film": "amorphous Ge₂As₃Se₅", "guest": "Cs", "method": "Plane-wave PAW DFT in our DFT code, at Γ, in fixed periodic cells with one added atom of the guest. Many starts were proposed by a learned potential, and r²SCAN found every structure here, with a cutoff of 330 eV, coarse grids and a held total spin. Energies are single points at those structures, with a free spin and the program's search for lower electronic states, in r²SCAN, r²SCAN+rVV10 and PBEsol at 570 eV, and in HSE06 and DD-PBE0 at 510 eV. (The cutoffs are smooth, and the program's warnings quote their upper ends, 10% higher.) Another method may prefer another site, spin or path than r²SCAN's. DD-PBE0 is PBE0 with 1/ε∞ of exact exchange, here 0.14. A full shell with a wide gap was tested for a magnetic state only in r²SCAN. There is no spin–orbit coupling, and no thermal or zero-point term. A cell's highest filled and lowest empty Kohn–Sham levels are given where they lie at the guest, shifted for its images, which can put them outside the gap.", "cells": "The film is modelled by 6 periodic cells, with no surface, which were chosen from 10 for a low energy and a wide gap. First a learned NEP potential quenched them from the melt at a median rate of about 0.5 K/ps under 0.3 GPa, and the learned PET-MAD-S 1.6 annealed those. r²SCAN, in an earlier build of our DFT code, then aged each by keeping whichever of over 100 local disturbances lowered it, and r²SCAN+rVV10 relaxed it to zero stress. This record uses 2 of them.", "check_against_measurements": "We found no measured energy of solution or charge level to check these against. In As₂Se₃, cells with Cu, Ag or Au are stablest at −1 at mid-gap, while tracers of all three drift as about +1 in the real glass. In HSE06, +1 lies under 0.1 eV higher (4% of the gap or less). The guest's Bader charge is nearly the same at both, so the glass holds the two further electrons. Ten ions' bonds in silica, two silicate glasses and As₂Se₃ were a mean of 3.7% from those in X-ray absorption, and mostly too long, which missed our mark of 3%. The measured ions have compensating charges nearby, which these lack, and six are in a glass of another composition.", "known_errors": "Cells scatter by a median 0.14 eV, and in 10 trials another seed's first search moved the stablest energy by a mean of 0.15 eV (each about 6% of a typical one), and at worst by 0.65 eV. In cells four times as large, 9 energies at charge +1 moved by a mean of 0.02 eV (about 1%), 16 at +2 by 0.10 eV (2%), and 10 at higher charges by 0.25 eV (5%), and at worst by 0.53 eV. About a tenth of charged sites have a potential that is centred away from the guest, and can be further off. VASP's r²SCAN, at the same structures, differed from 21 energies of solution by a mean of 0.04 eV (1.5%). A search twice as hard found a site over 0.1 eV lower for 16 of 81 charges, and ended that much higher for 3. Real films have rarer and deeper sites, and other defects, than a few small cells do, and their density may differ.", "film_alone": {"atoms_in_a_cell": {"As": 30, "Ge": 20, "Se": 50}, "density_g_per_cm3": 4.48, "r²SCAN_permittivity_at_Γ_as_a_median_of_three_cells": {"static": 9.21, "optical": 6.99}, "gap_at_Γ_eV": {"r²SCAN": 1.32, "r²SCAN+rVV10": 1.31, "PBEsol": 1.06, "HSE06": 1.78, "DD-PBE0": 1.85}, "flaws_summed_over_these_cells": {"As with 4 bonds": 1, "Ge with 3 bonds": 2, "Ge with 2 bonds": 2, "Se with 3 bonds": 3, "Se with 1 bonds": 2}}, "definitions": "An energy of solution is that of moving one atom from its own crystal (bcc Cs, relaxed in each semilocal method on a dense mesh), or from the vacuum, to the lowest site found in a cell. Any electrons go to or from the middle of that method's gap. A real contact sets another Fermi level, and each eV higher adds the charge × 1 eV, so a negative energy needn't mean that the metal dissolves. A charge is the whole cell's, and needn't be the guest's oxidation state. Its images are corrected by Kumagai and Oba's scheme. Charges from 0 to +1 were tried. A learned potential relaxed over 100 starts in a cell, in its voids and its bonds, and at each charge r²SCAN relaxed the lowest few and some others. The guest replaces no atom, so a slow reaction with the film could end lower. A charge has values only if r²SCAN leaves no loose electron, hole or spin in the film in at least half of the cells, though the film's own bonds may take up or give a pair of electrons. A level under 0 or over the gap lies in a band. Two of the film's atoms count as bonded up to 0.33 Å over their covalent radii's sum, unless both are Si, Ge, B or P and they share two or more N, O or C neighbours. A bond is listed as broken or made only if their distance also changes by over 0.5 Å, and a metal's contacts with metals, Si or Ge aren't listed.", "stablest_charge_at_mid-gap": {"r²SCAN": "+1", "r²SCAN+rVV10": "+1", "PBEsol": "+1", "HSE06": "+1", "DD-PBE0": "+1"}, "its_mean_energy_of_solution_eV": {"from_its_crystal": {"r²SCAN": -2.2, "r²SCAN+rVV10": -2.5, "PBEsol": -2.15}, "from_the_free_atom": {"r²SCAN": -2.87, "r²SCAN+rVV10": -3.27, "PBEsol": -2.93, "HSE06": -2.68, "DD-PBE0": -2.55}}, "references'_moments_μB": {"the_free_atom": 1.0}, "methods_agree_on": {"the_sign_from_its_crystal": true, "the_sign_from_the_free_atom": true}, "by_charge": {"+1": {"mean_from_its_crystal_eV": {"r²SCAN": -2.2, "r²SCAN+rVV10": -2.5, "PBEsol": -2.15}, "mean_from_the_free_atom_eV": {"r²SCAN": -2.87, "r²SCAN+rVV10": -3.27, "PBEsol": -2.93, "HSE06": -2.68, "DD-PBE0": -2.55}, "r²SCAN_lowest_sites": {"cell 1": {"from_its_crystal_eV": -2.36, "charge_correction_in_that_eV": 0.19, "film's_bonds_changed": "none", "neighbours_Å": "Se 3.52, Se 3.56, Se 3.57, As 3.58, Se 3.67, Se 3.69, Se 3.70, Se 3.71, Se 3.74", "guest's_Bader_charge_e": 0.81, "cell's_moment_μB": 0, "atoms_within_3.6_Å_of_the_guest_xyz": "Se 2.62 -1.40 1.90; Se -2.12 2.63 -1.11; Se 3.05 1.78 -0.54; As 0.19 -0.98 -3.44"}, "cell 2": {"from_its_crystal_eV": -2.04, "charge_correction_in_that_eV": 0.2, "film's_bonds_changed": {"broken": {"As–Se": 1}, "made": {"As–Se": 1}}, "neighbours_Å": "Se 3.44, As 3.44, Se 3.50, Se 3.61, Se 3.63, Se 3.66, Se 3.94", "guest's_Bader_charge_e": 0.81, "cell's_moment_μB": 0, "atoms_within_3.6_Å_of_the_guest_xyz": "Se -2.79 1.41 -1.43; As 3.02 -1.52 -0.64; Se 0.31 1.21 3.27"}}}}, "charges_with_no_value": {"0": "In r²SCAN much of the spin lies in the film, away from the guest, in most or all of the cells."}, "doubts": ["Some of these results are doubtful; see the notes after them."], "notes_on_the_results": {"doubts": ["At charge +1 in cell 2, the guest binds to or undoes a flaw of the cell's own (Se with 1 bonds, Se with 3 bonds), which may hold some of the charge, and may be rarer in a real film.", "At charge +1 in cell 2, the film ends 0.20 eV lower in r²SCAN once the guest is taken out again, and that gain isn't counted."]}, "run_times": ["the guest's starting places, by geometry alone, 2 runs: 8 to 12 s each on 4 vCPUs (AMD EPYC 9755).", "relaxations with a learned potential, and not DFT, 8 runs (101 atoms): 3 to 20 s each on one shared H100.", "relaxations at each charge, in r²SCAN at the searches' cutoff, in our DFT code, 2 runs (101 atoms): 58 to 64 s each on one H100.", "single points in r²SCAN, then r²SCAN+rVV10, then PBEsol, with the search for lower states, in our DFT code, 4 runs (100 to 101 atoms): 223 to 940 s each on 8 vCPUs (AMD EPYC, AMD EPYC 9755, Intel Xeon).", "single points in HSE06, then DD-PBE0, with the search for lower states, in our DFT code, 2 runs (100 atoms): 1,172 to 3,849 s each on 16 vCPUs (AMD EPYC, Intel Xeon).", "single points in HSE06, then DD-PBE0, with the search for lower states, in our DFT code, 2 runs (101 atoms): 46 to 47 s each on one H100.", "relaxations of the film with the guest taken out, in r²SCAN at the searches' cutoff, in our DFT code, 2 runs (100 atoms): 171 to 352 s each on 4 vCPUs (AMD EPYC 9755).", "single points in r²SCAN, with the search for lower states, in our DFT code (100 atoms): 180 s on 8 vCPUs (AMD EPYC 9755).", "the free atom in r²SCAN, in our DFT code (1 atoms): 30 s on 8 vCPUs (AMD EPYC).", "the free atom in r²SCAN+rVV10, in our DFT code (1 atoms): 37 s on 8 vCPUs (AMD EPYC).", "the free atom in PBEsol, in our DFT code (1 atoms): 22 s on 8 vCPUs (AMD EPYC).", "the free atom in HSE06, in our DFT code (1 atoms): 32 s on 8 vCPUs (AMD EPYC).", "the free atom in DD-PBE0, in our DFT code (1 atoms): 39 s on 8 vCPUs (AMD EPYC 9755).", "the guest's own crystal, relaxed in r²SCAN, in our DFT code (1 atoms): 26 s on 8 vCPUs (AMD EPYC).", "the guest's own crystal, relaxed in r²SCAN+rVV10, in our DFT code (1 atoms): 19 s on 8 vCPUs (AMD EPYC).", "the guest's own crystal, relaxed in PBEsol, in our DFT code (1 atoms): 12 s on 8 vCPUs (AMD EPYC)."]}